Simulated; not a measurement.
{"formula": "NbFe6Ge6", "space_group": "P6/mmm", "property": "magnetic moments under pressure", "method": {"name": "r²SCAN, from cells of slightly less and more volume with the shape and atoms relaxed, at 0 K", "program": "dft", "known_error": "In our tests of r²SCAN on three strongly magnetic metals, the net moment's fall with pressure was within 12% of the measured one in two of them, but three times too small in YFe₂, and in 29 crystals whose d ln m/d ln V was 1 or more, another meta-GGA found no magnetic order in half, and typically differed by a factor of two in the rest."}, "notes": ["The remaining notes are on the crystal's structure and ground state.", "r²SCAN puts the magnetic metals Cr, Fe and Co too low in energy beside many of their compounds, so one that has been made can seem unstable, most of all where that element is among its competing phases.", "r²SCAN can give a metal moments that are too large, or that the real one lacks, and can choose the wrong order."], "structure": {"cell": {"a": 5.017, "c": 8.115}, "sites": [["Nb", "1a", 0, 0, 0], ["Fe", "6i", 0.5, 0, 0.2497], ["Ge", "2c", "1/3", "2/3", 0], ["Ge", "2d", "1/3", "2/3", 0.5], ["Ge", "2e", 0, 0, 0.333]], "relaxed_in": "r²SCAN", "starting_structure": "a calculated one from the Materials Project"}, "values": {"log_moment_slope_with_log_volume": 0.82, "hydrostatic_bulk_modulus_GPa": 148}, "ground_state": {"method": "r²SCAN", "program": "dft", "energy_above_hull_meV_per_atom": 11, "magnetic_order": "antiferromagnetic"}, "notes_on_the_results": {"notes": ["With 2% less and more volume (steps of 0.02 in ln V), and the shape and atoms relaxed, in the same magnetic order, the pressure changes by +3.12 and −2.80 GPa, which is a bulk modulus of 148 GPa. Each 1% of volume changes a by 0.33% and c by 0.33%.", "The integral of the spin density's size, which is 1.28 μB per atom, changes by −1.65% when squeezed and by +1.65% when stretched, so d ln m/d ln V is 0.82."]}, "run_times": {"this_property": ["r²SCAN relaxation in a fixed cell, 5 runs (13 atoms, 600 k-points, spin-polarised): from 29 s (1 step) to 49 s (4 steps) on 16 vCPUs (AMD EPYC), summing to 3.3 min."]}}